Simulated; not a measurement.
{"formula": "AgInS2", "space_group": "Pna2_1", "property": "Raman spectrum", "method": {"name": "harmonic modes at Γ, from force constants, Born charges and Raman tensors by perturbation theory in r²SCAN, with Placzek's formula for a powder's areas at 532 nm and 300 K, off resonance", "program": "The DFT code, with our own scripts for the modes, their symmetries and their areas", "known_error": "In our tests on 40 insulators, half of 110 measured Raman lines were met within 1.4%, and nine in ten within 7%; the line of largest area was the one that is measured strongest in 8 of 10 crystals (whose spectra we took from memory), and no efficiency was set against a measured one."}, "notes": ["Strongest means of largest area. Widths aren't calculated, and a narrow line may stand taller.", "Stability away from Γ wasn't calculated.", "The remaining notes are on the crystal's structure and ground state.", "r²SCAN puts Cu's and Ag's filled d levels too high, so such a compound's gap is typically 0.6 to 1.1 eV too narrow, and can close."], "caution": "Some of these results are doubtful; see the notes after them.", "values": {"lines_allowed_by_symmetry": 45, "strongest_line_cm-1": 268, "strongest_line_percent_of_area": 48, "strongest_line_efficiency_1e-9_per_cm_per_sr": 5000, "total_efficiency_1e-9_per_cm_per_sr": 10000, "lines": [{"frequency_cm-1": 32, "symmetry": "A2", "area_percent_of_strongest": null, "kinetic_energy_and_motion": "Ag 76%"}, {"frequency_cm-1": 33, "symmetry": "B1", "area_percent_of_strongest": null, "kinetic_energy_and_motion": "Ag 69%, In 17%"}, {"frequency_cm-1": 34, "symmetry": "A1", "area_percent_of_strongest": null, "kinetic_energy_and_motion": "Ag 70%, In 18%"}, {"frequency_cm-1": 35, "symmetry": "A1", "area_percent_of_strongest": null, "kinetic_energy_and_motion": "Ag 85%"}, {"frequency_cm-1": 44, "symmetry": "B2", "area_percent_of_strongest": null, "kinetic_energy_and_motion": "Ag 80%"}, {"frequency_cm-1": 48, "symmetry": "A2", "area_percent_of_strongest": null, "kinetic_energy_and_motion": "Ag 68%, In 21%"}, {"frequency_cm-1": 53, "symmetry": "A2", "area_percent_of_strongest": "<1", "kinetic_energy_and_motion": "Ag 67%, In 23%"}, {"frequency_cm-1": 53, "symmetry": "B1", "area_percent_of_strongest": "<1", "kinetic_energy_and_motion": "Ag 69%, In 20%"}, {"frequency_cm-1": 57, "symmetry": "B2", "area_percent_of_strongest": "<1", "kinetic_energy_and_motion": "Ag 78%"}, {"frequency_cm-1": 58, "symmetry": "A1", "area_percent_of_strongest": 2, "kinetic_energy_and_motion": "In 70%, Ag 17%"}, {"frequency_cm-1": 60, "symmetry": "B1", "area_percent_of_strongest": 1, "kinetic_energy_and_motion": "In 49%, Ag 42%"}, {"frequency_cm-1": 69, "symmetry": "A2", "area_percent_of_strongest": "<1", "kinetic_energy_and_motion": "In 71%, Ag 16%"}, {"frequency_cm-1": 73, "symmetry": "A1", "area_percent_of_strongest": 2, "kinetic_energy_and_motion": "In 57%, Ag 32%"}, {"frequency_cm-1": 74, "symmetry": "B2", "area_percent_of_strongest": "<1", "kinetic_energy_and_motion": "In 50%, Ag 41%"}, {"frequency_cm-1": 101, "symmetry": "B1", "area_percent_of_strongest": "<1", "kinetic_energy_and_motion": "In 46%, Ag 44%"}, {"frequency_cm-1": 102, "symmetry": "A2", "area_percent_of_strongest": 2, "kinetic_energy_and_motion": "Ag 45%, In 45%"}, {"frequency_cm-1": 118, "symmetry": "B2", "area_percent_of_strongest": 1, "kinetic_energy_and_motion": "In 60%, Ag 29%"}, {"frequency_cm-1": 121, "symmetry": "A1", "area_percent_of_strongest": 2, "kinetic_energy_and_motion": "In 54%, Ag 36%"}, {"frequency_cm-1": 128, "symmetry": "A2", "area_percent_of_strongest": "<1", "kinetic_energy_and_motion": "In 77%"}, {"frequency_cm-1": 129, "symmetry": "B1", "area_percent_of_strongest": "<1", "kinetic_energy_and_motion": "In 67%, Ag 20%"}, {"frequency_cm-1": 129, "symmetry": "B2", "area_percent_of_strongest": "<1", "kinetic_energy_and_motion": "In 68%, Ag 22%"}, {"frequency_cm-1": 196, "symmetry": "B1", "area_percent_of_strongest": 7, "kinetic_energy_and_motion": "S 83%; stretches Ag–S"}, {"frequency_cm-1": 197, "symmetry": "A1", "area_percent_of_strongest": 14, "kinetic_energy_and_motion": "S 87%; stretches Ag–S"}, {"frequency_cm-1": 203, "symmetry": "A2", "area_percent_of_strongest": 7, "kinetic_energy_and_motion": "S 90%; stretches Ag–S"}, {"frequency_cm-1": 204, "symmetry": "A1", "area_percent_of_strongest": 12, "kinetic_energy_and_motion": "S 85%; stretches Ag–S"}, {"frequency_cm-1": 214, "symmetry": "B1", "area_percent_of_strongest": 3, "kinetic_energy_and_motion": "S 92%; stretches Ag–S"}, {"frequency_cm-1": 215, "symmetry": "B2", "area_percent_of_strongest": 4, "kinetic_energy_and_motion": "S 84%; stretches Ag–S"}, {"frequency_cm-1": 222, "symmetry": "B2", "area_percent_of_strongest": "<1", "kinetic_energy_and_motion": "S 99%; stretches Ag–S"}, {"frequency_cm-1": 223, "symmetry": "A2", "area_percent_of_strongest": "<1", "kinetic_energy_and_motion": "S 92%; stretches Ag–S"}, {"frequency_cm-1": 261, "symmetry": "A2", "area_percent_of_strongest": "<1", "kinetic_energy_and_motion": "S 88%; stretches In–S and Ag–S"}, {"frequency_cm-1": 268, "symmetry": "A1", "area_percent_of_strongest": 100, "kinetic_energy_and_motion": "S 96%; stretches Ag–S and In–S"}, {"frequency_cm-1": 269, "symmetry": "B1", "area_percent_of_strongest": 26, "kinetic_energy_and_motion": "S 85%; stretches In–S and Ag–S"}, {"frequency_cm-1": 272, "symmetry": "A1", "area_percent_of_strongest": 14, "kinetic_energy_and_motion": "S 80%, In 19%; stretches In–S and Ag–S"}, {"frequency_cm-1": 277, "symmetry": "B2", "area_percent_of_strongest": 2, "kinetic_energy_and_motion": "S 75%, In 24%; stretches In–S"}, {"frequency_cm-1": 291, "symmetry": "B2", "area_percent_of_strongest": "<1", "kinetic_energy_and_motion": "S 84%; stretches In–S and Ag–S"}, {"frequency_cm-1": 293, "symmetry": "A2", "area_percent_of_strongest": 1, "kinetic_energy_and_motion": "S 81%, In 19%; stretches In–S"}, {"frequency_cm-1": 297, "symmetry": "B1", "area_percent_of_strongest": "<1", "kinetic_energy_and_motion": "S 81%, In 18%; stretches In–S and Ag–S"}, {"frequency_cm-1": 308, "symmetry": "A1", "area_percent_of_strongest": 1, "kinetic_energy_and_motion": "S 85%; stretches In–S"}, {"frequency_cm-1": 316, "symmetry": "B1", "area_percent_of_strongest": "<1", "kinetic_energy_and_motion": "S 87%; stretches In–S"}, {"frequency_cm-1": 320, "symmetry": "A2", "area_percent_of_strongest": "<1", "kinetic_energy_and_motion": "S 87%; stretches In–S"}, {"frequency_cm-1": 322, "symmetry": "B2", "area_percent_of_strongest": "<1", "kinetic_energy_and_motion": "S 92%; stretches In–S"}, {"frequency_cm-1": 325, "symmetry": "A1", "area_percent_of_strongest": "<1", "kinetic_energy_and_motion": "S 87%; stretches In–S"}, {"frequency_cm-1": 327, "symmetry": "A2", "area_percent_of_strongest": "<1", "kinetic_energy_and_motion": "S 91%; stretches In–S"}, {"frequency_cm-1": 327, "symmetry": "B2", "area_percent_of_strongest": "<1", "kinetic_energy_and_motion": "S 96%; stretches In–S"}, {"frequency_cm-1": 329, "symmetry": "B1", "area_percent_of_strongest": "<1", "kinetic_energy_and_motion": "S 93%; stretches In–S"}], "optical_modes_by_where_symmetry_allows_them": {"Raman": "12A2", "Raman and infrared": "11A1 + 11B1 + 11B2"}, "mean_electronic_permittivity": 6.42}, "structure": {"cell": {"a": 7.049, "b": 8.297, "c": 6.744}, "sites": [["Ag", "4a", 0.0883, 0.124, 0], ["In", "4a", 0.0771, 0.6258, -0.0046], ["S", "4a", 0.0719, 0.6217, 0.3637], ["S", "4a", 0.0892, 0.1285, 0.3786]], "relaxed_in": "r²SCAN", "starting_structure": "a measured one from the Crystallography Open Database"}, "ground_state": {"method": "r²SCAN", "program": "dft", "energy_above_hull_meV_per_atom": 0, "magnetic_order": "none"}, "notes_on_the_results": {"notes": ["Its lines under 50 cm⁻¹ aren't counted among the strongest, in the shares or in the efficiencies. They lie close to the laser's own line, and their areas go nearly as the inverse square of an unsure frequency. As calculated, and in percent of the strongest line above 50 cm⁻¹, those areas are 4 at 32, under 1 at 33, 6 at 34, 1 at 35, under 1 at 44 and under 1 at 48 cm⁻¹.", "A spectrum might not resolve the strongest and the line at 268.6 cm⁻¹. As one line, they would have an efficiency of 6355 × 10⁻⁹ per cm and steradian, but only vibrations that symmetry makes equal count as one line here.", "With a least direct gap of only 0.97 eV in r²SCAN, the Raman strengths are rough, and in our test a gap of 1.2 eV gave ZnO the wrong strongest line. They grow fast as a gap narrows, so any error in the gap shows in them, and a laser of 2.33 eV that is near the real gap, or above it, gives other strengths, by resonance.", "Polar modes are given at their transverse frequencies, with only the Raman area that is scattered within about 15 cm⁻¹ of those. Their longitudinal and oblique waves scatter at other frequencies, up to 344 cm⁻¹, and are left out of the lines, the total and the shares."]}, "run_times": {"this_property": ["r²SCAN DFPT Γ-point phonons, permittivity and Born charges with their ground state (16 atoms, 72 k-points, 294-point k-mesh for the density and further k-points of its own for the field's response): 3.9 min on 16 vCPUs (AMD EPYC).", "r²SCAN DFPT Raman tensors and χ⁽²⁾ with their ground state (16 atoms, 48 k-points, 448-point k-mesh for the density and further k-points of its own for the field's response): 16 min on 16 vCPUs (AMD EPYC).", "Together these used 5.3 vCPU-hours."]}}